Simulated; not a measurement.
{"formula": "ZrTiSbP", "space_group": "P-6m2", "property": "plasma frequency and Fermi velocity", "method": {"name": "r²SCAN", "program": "The DFT code and BoltzTraP2 26.3.1", "known_error": "In our tests on 28 metals, its plasma frequencies missed the measured ones by 13% in the median and were mostly too high, most of all in the magnets Fe and FeSn, at 1.7 and 2.6 times the measured."}, "notes": ["BoltzTraP2 interpolated the bands from 1800 irreducible k-points. The sums over the Fermi surface are at 300 K, without spin–orbit coupling. The plasma frequency is Drude's, unscreened. All electrons are taken to have one mean free path λ, which isn't calculated. Correlations that make electrons heavier are left out."], "values": {"plasma_frequency_eV": 2.19, "rms_fermi_velocity_1e5_m_per_s": 3.4, "resistivity_times_mean_free_path_1e-16_ohm_m2": 38.1, "lowest_plasma_frequency_eV": 1.93, "highest_plasma_frequency_eV": 2.31, "resistivity_times_mean_free_path_along_best_axis_1e-16_ohm_m2": 33.5, "resistivity_times_mean_free_path_along_worst_axis_1e-16_ohm_m2": 52.8}, "structure": {"cell": {"a": 3.745, "c": 12.937}, "sites": [["Zr", "2g", 0, 0, 0.3455], ["Ti", "2h", "1/3", "2/3", 0.1418], ["Sb", "1a", 0, 0, 0], ["Sb", "1d", "1/3", "2/3", 0.5], ["P", "2i", "2/3", "1/3", 0.2346]], "relaxed_in": "r²SCAN", "starting_structure": "a calculated one from the Open Quantum Materials Database"}, "ground_state": {"method": "r²SCAN", "program": "dft", "energy_above_hull_meV_per_atom": 11, "magnetic_order": "none"}, "notes_on_the_results": {"notes": ["The plasma frequency is 2.31 eV in the ab plane and 1.93 along c, with a root mean square of 2.19. On their own k-mesh, these sums have 0.31 states per eV and atom at the Fermi level.", "The resistivity times λ is 33.5 × 10⁻¹⁶ Ω m² in the ab plane and 52.8 along c, with a harmonic mean of 38.1."]}, "run_times": {"this_property": ["r²SCAN single point with band energies, 2 runs (8 atoms, 363 k-points): 17 s (bands at 60 k-points) and 22 s (bands at 108 k-points) on 4 vCPUs (AMD EPYC).", "r²SCAN single point with band energies, 7 runs (8 atoms, 363 k-points): from 11 s (bands at 260 k-points) to 40 s (bands at 1,800 k-points) on 16 vCPUs (AMD EPYC), summing to 2.3 min.", "BoltzTraP2, band interpolation and Boltzmann transport, 5 runs (8 atoms): from 5 s (9 bands, 60 irreducible k-points) to 30 s (9 bands, 1,800 irreducible k-points) on 4 vCPUs (AMD EPYC), summing to 55 s.", "Together these used 44 vCPU-minutes."]}}